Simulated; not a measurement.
{"formula": "YMoN3", "space_group": "P2_1/m", "property": "spin–orbit splittings at the band edges", "method": {"name": "r²SCAN with spin–orbit coupling", "program": "dft", "known_error": "In our tests on 11 semiconductors with no atom heavier than tellurium, r²SCAN's split-off energies were typically 5% under the measured ones (in Carrier and Wei, arXiv:cond-mat/0403409), while its gaps are usually too narrow, and its spin splittings have had only one test against measurement (Sakano et al., arXiv:1205.3005)."}, "notes": ["The bands, and so the gap, were made self-consistent with spin–orbit coupling, with no atom moved.", "The crystal has an inversion, which with time reversal keeps every level twofold, so no band's spins are split.", "Coordinates of k are in the reciprocal axes of the conventional cell.", "The remaining notes are on the crystal's structure and ground state.", "The gap in r²SCAN is typically 20 to 30% too narrow, by our tests."], "structure": {"cell": {"a": 5.565, "b": 3.661, "c": 8.011, "beta": 109.86}, "sites": [["Y", "2e", 0.2186, 0.25, 0.1839], ["Mo", "2e", 0.1603, 0.25, 0.6749], ["N", "2e", 0.0766, 0.25, 0.8789], ["N", "2e", 0.497, 0.25, 0.7317], ["N", "2e", 0.9938, 0.25, 0.3905]], "relaxed_in": "r²SCAN", "starting_structure": "a calculated one from the Alexandria database"}, "values": {"r²SCAN_gap_without_the_coupling_eV": 1.52, "r²SCAN_gap_with_the_coupling_eV": 1.52, "valence_top_at": "near k = (0.5, 0.28, −0.5)", "conduction_bottom_at": "Γ", "valence_spin_splitting_meV": 0, "valence_spin_splitting_coefficient_α_eV_Å": 0, "conduction_spin_splitting_meV": 0, "conduction_spin_splitting_coefficient_α_eV_Å": 0}, "ground_state": {"method": "r²SCAN", "program": "dft", "energy_above_hull_meV_per_atom": 17, "magnetic_order": "none"}, "notes_on_the_results": {"notes": ["Without the coupling, neither edge is a threefold level that lies clear of the other bands, so no split-off energy is given.", "The remaining notes are on the crystal's structure and ground state.", "The crystal lies 17 meV per atom above another structure of this formula, one from the Materials Project in space group C2/c."]}, "run_times": {"this_property": ["r²SCAN+SOC single point with band energies (10 atoms, 60 k-points, with a search for the band edges over many further k-points): 10 s on 16 vCPUs (AMD EPYC)."]}}